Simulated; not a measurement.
{"formula": "Gd3NbO7", "space_group": "Cmcm", "property": "band gap and magnetic moments under pressure", "method": {"name": "r²SCAN, from cells of slightly less and more volume with the shape and atoms relaxed, at 0 K", "program": "dft", "known_error": "In our tests of r²SCAN on nine mostly stiff crystals without moments, the gap's dE/d ln V was on average 1.0 eV from the measured one and its dE/dP 7 meV per GPa, though a soft crystal's error per GPa can be many times that, and those tests say nothing of a magnet's slopes."}, "notes": ["The remaining notes are on the crystal's structure and ground state.", "In a wide-gap oxide of Ti, V, Nb, Ta, Mo or W, the gap in r²SCAN is typically 0 to 15% below the measured edge of absorption, by our tests.", "r²SCAN can choose the wrong magnetic order, or give one to a crystal that really has none."], "caution": "Some of these results are doubtful; see the notes after them.", "values": {"gap_slope_with_pressure_meV_per_GPa": null, "gap_slope_with_log_volume_eV": null, "least_direct_gap_slope_with_log_volume_eV": null, "log_moment_slope_with_log_volume": null, "hydrostatic_bulk_modulus_GPa": null}, "structure": {"cell": {"a": 7.479, "b": 10.617, "c": 7.563}, "sites": [["Gd", "4a", 0, 0, 0], ["Gd", "8g", 0.2325, 0.2678, 0.25], ["Nb", "4b", 0, 0.5, 0], ["O", "4c", 0, 0.1365, 0.25], ["O", "4c", 0, 0.4361, 0.25], ["O", "4c", 0, 0.871, 0.25], ["O", "16h", 0.1952, 0.3765, 0.5315]], "relaxed_in": "r²SCAN", "starting_structure": "a calculated one from the Materials Project"}, "ground_state": {"method": "r²SCAN", "program": "dft", "energy_above_hull_meV_per_atom": 0, "band_gap_eV": 3.22, "magnetic_order": "antiferromagnetic", "kind_of_order_is_decided_in_this_method": false}, "notes_on_the_results": {"notes": ["Under pressure the structure rearranges, with atoms moving by up to 0.26 Å, so the numbers that follow may be far off, and don't count as results. With 2% less and more volume (steps of 0.02 in ln V), and the shape and atoms relaxed, in the same magnetic order, the pressure changes by +3.84 and −1.03 GPa, which is a bulk modulus of 122 GPa. Each 1% of volume changes a by 0.67%, b by 0.24% and c by 0.08%. The r²SCAN gap changes by −33 meV when squeezed and by +1 meV when stretched. Those make no single slope. The squeezed side alone gives a dE/d ln V of 1.65 eV and the stretched side 0.05, and neither counts as a result. The least direct gap changes by −41 meV when squeezed and by +32 meV when stretched. Those make no single slope. The squeezed side alone gives a dE/d ln V of 2.03 eV and the stretched side 1.59, and neither counts as a result. The integral of the spin density's size, which is 1.92 μB per atom, changes by −0.05% when squeezed and by +0.10% when stretched, so d ln m/d ln V is 0.04.", "A small strain leads to a lower energy, so the structure may be unstable, and these results are for it with its symmetry kept.", "The remaining notes are on the crystal's structure and ground state.", "The magnetic order is undecided, since the lowest states are too close to rank with confidence.", "The gap depends on the order: in r²SCAN and on the same k-points, another state, with a net moment of 7.0 μB per formula unit, has a gap that is 0.19 eV narrower."]}, "run_times": {"this_property": ["r²SCAN relaxation in a fixed cell, 8 runs (22 atoms, 128 k-points, spin-polarised): from 2.6 min (3 steps) to 12 min (15 steps) on 16 vCPUs, summing to 50 min.", "r²SCAN single point with band energies, 3 runs (22 atoms, 128 k-points, bands at 42 k-points, spin-polarised): 2.1 to 2.7 min each on 16 vCPUs, summing to 6.8 min.", "Together these used 15 vCPU-hours."]}}